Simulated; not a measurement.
{"material": "V₂C on GaN(0001)", "family": "contacts to nitride semiconductors", "design": {"semiconductor": "GaN", "face": "(0001)", "contact": "V2C"}, "name": "V₂C on GaN(0001)", "semiconductor": "GaN", "semiconductor_face": "(0001)", "contact": "V2C", "contact_structure": "relaxed from COD 1533881", "contact_space_group": "Pbcn", "spin": "none, so any magnetic order is left out", "terminating_element": null, "segregated_element": null, "method": "Periodic cells of alternating semiconductor and contact, each with two interfaces and its own orientation of the contact, which takes the strain. The learned potential PET-MAD chose each cell's endings and arrangement. Our DFT code then relaxed all but the semiconductor's middle in r²SCAN (PAW, 480 eV). A barrier joins r²SCAN's Fermi level to the bulk's HSE06 band edges through the electrostatic potential in that middle, with spin–orbit coupling in the valence edge. It is the named face's, and the interface energy is the mean of that face's and the opposite one's. The interface energy is against the bulk semiconductor and the strained contact, whose strain energy is the learned potential's, at the chemical potentials given, and against the pure element for any added atoms. A relaxation has settled once its forces are under 0.12 eV/Å and the next step promises under 0.03 eV, or once they are under 0.35 eV/Å and two steps have gained under 0.03 eV.", "check_against_measurements": {"summary": "This method failed its comparison with measurements on such contacts. Against published electron barriers of 13 contacts on GaN and AlN, it was 1.16 eV off (root mean square), though studies of n-type and p-type layers differ by more than that among themselves. Within one study, the difference between two contacts was 1.00 eV off, which is worse than the 0.42 eV of predicting none. AlGaN₂, BN, most compounds and interface energies are unchecked. That comparison came before the search was made to favour stoichiometric faces, and a rerun of most of its cases was still worse than predicting none. The calculated gaps of GaN and AlN are 3.15 and 5.61 eV, against a measured 3.43 (Liu et al., MRS Proceedings) and 6.02 (Physical Review B 82, 075208, 2010). So these values are this method's, and aren't known to be a real contact's.", "properties": {}}, "notes": ["on this polar face the barrier is rough, as the potential's slope in the semiconductor's middle is followed in a straight line to the face", "every interface is clean and at 0 K; the search lets the outer 3 to 4 Å of each crystal mix, which for a reactive metal can take up most or all of the contact, as that may be only 11 Å thick", "the search is short and can miss the lowest arrangement, and the barriers have no image lowering or band bending", "the k-mesh is shifted to leave out the zone's centre, so states at a band's very edge aren't sampled; a negative barrier means that the Fermi level lies in the band, and its size is rough", "VASP supplied the band edges' small steps from the k-mesh to the true extrema, and the spin–orbit shift", "the search could add or remove outer atoms, so the element that meets the contact needn't be the one that usually ends this face"], "caution": "Some of these results are doubtful; see the notes after them.", "electron_barrier_eV": 0.02, "hole_barrier_eV": 3.13, "hse06_band_gap_eV": 3.15, "interface_energy_J_per_m2": 0.86, "values_are": "means over the cells", "cells_without_a_result": 0, "barrier_standard_error_eV": 0.27, "barrier_standard_error_is": "from the 0.27 eV by which such a contact's cells usually scatter", "chemical_potentials_against_the_elements_eV": {"Ga": -0.65, "N": -0.65, "V": -0.45, "C": -0.9}, "cells": [{"contact_face": "(001)", "contact_strains_percent": [6.0, -3.7], "area_angstrom2": 52.8, "formula": "C20Ga48N53V49", "electron_barrier_eV": 0.02, "hole_barrier_eV": 3.13, "interface_energy_J_per_m2": 0.86, "rough_electron_barrier_at_the_opposite_face_eV": 0.69, "k_mesh": [6, 4, 1], "largest_force_eV_per_angstrom": 0.105, "relaxation_settled": true, "thickest_mixed_layer_angstrom": 1.8, "contact_atoms": 69, "contact_atoms_over_3.6_angstrom_from_the_semiconductors": 30, "structure_from_the_learned_potential": {"lattice_angstrom": [[0.0, 5.523, 0.0], [-9.565, 0.0, 0.0], [1.504, 0.879, 36.161]], "species": ["V", "V", "V", "V", "V", "V", "V", "V", "C", "C", "C", "C", "N", "N", "V", "V", "V", "V", "N", "V", "V", "V", "V", "N", "N", "Ga", "Ga", "Ga", "Ga", "Ga", "Ga", "N", "N", "N", "N", "N", "N", "Ga", "Ga", "Ga", "Ga", "Ga", "Ga", "N", "N", "N", "N", "N", "N", "Ga", "Ga", "Ga", "Ga", "Ga", "Ga", "N", "N", "N", "N", "N", "N", "Ga", "Ga", "Ga", "Ga", "Ga", "Ga", "N", "N", "N", "N", "N", "N", "Ga", "Ga", "Ga", "Ga", "Ga", "Ga", "N", "N", "N", "N", "N", "N", "Ga", "Ga", "Ga", "Ga", "Ga", "Ga", "N", "N", "N", "N", "N", "N", "Ga", "Ga", "Ga", "Ga", "Ga", "Ga", "Ga", "N", "N", "N", "N", "N", "N", "Ga", "Ga", "Ga", "Ga", "Ga", "V", "N", "N", "N", "N", "N", "N", "V", "V", "V", "V", "V", "V", "V", "V", "C", "C", "C", "C", "V", "V", "V", "V", "V", "V", "V", "V", "C", "C", "C", "C", "V", "V", "V", "V", "V", "V", "V", "V", "C", "C", "C", "C", "V", "V", "V", "V", "V", "V", "V", "V", "C", "C", "C", "C"], "cartesian_positions_angstrom": [[-4.264, 0.769, -15.314], [-4.212, 3.528, -15.306], [-9.025, 0.623, -15.173], [-9.026, 3.352, -15.166], [-6.667, 4.682, -14.486], [-1.842, 4.748, -14.458], [-1.877, 1.933, -14.454], [-6.55, 1.95, -14.294], [-5.272, 3.651, -13.649], [-3.222, 0.719, -13.654], [-7.776, 0.547, -13.577], [-0.791, 3.333, -13.561], [-7.827, 3.327, -13.532], [-0.7, 0.566, -13.498], [-9.061, 4.7, -12.797], [-9.025, 1.938, -12.765], [-3.999, 2.457, -12.801], [-4.55, 5.212, -12.677], [-5.517, 1.486, -12.412], [-2.023, 0.452, -12.03], [-6.555, 3.225, -12.0], [-1.722, 3.228, -11.848], [-6.946, 0.53, -11.787], [-3.256, 4.194, -11.869], [-7.93, 2.021, -10.966], [-0.205, 1.968, -10.146], [-5.284, 4.602, -10.109], [-8.092, 4.532, -10.093], [-3.086, 1.693, -10.085], [-1.228, 4.687, -9.946], [-6.052, 1.864, -9.844], [-4.803, 4.598, -8.178], [-0.003, 1.838, -8.171], [-7.976, 4.582, -8.128], [-3.187, 1.85, -8.143], [-1.562, 4.619, -8.047], [-6.372, 1.844, -7.978], [-7.994, 2.754, -7.454], [-3.199, 5.517, -7.501], [-6.383, 5.504, -7.429], [-9.542, 0.025, -7.432], [-1.582, 2.762, -7.462], [-4.755, 2.786, -7.424], [-6.378, -0.01, -5.502], [-7.981, 2.762, -5.515], [-3.196, -0.0, -5.547], [-4.768, 2.77, -5.5], [0.01, 0.009, -5.504], [-1.594, 2.757, -5.524], [-7.972, 4.598, -4.85], [-0.002, 1.846, -4.85], [-4.775, 4.608, -4.851], [-6.377, 1.844, -4.865], [-1.597, 4.605, -4.871], [-3.181, 1.834, -4.86], [-7.971, 4.602, -2.917], [0.0, 1.841, -2.917], [-4.783, 4.602, -2.917], [-6.377, 1.841, -2.917], [-1.594, 4.602, -2.917], [-3.188, 1.841, -2.917], [-6.377, 0.0, -2.277], [-7.971, 2.761, -2.277], [-3.188, 0.0, -2.277], [-4.783, 2.761, -2.277], [0.0, 0.0, -2.277], [-1.594, 2.761, -2.277], [-6.377, 0.0, -0.32], [-7.971, 2.761, -0.32], [-3.188, 0.0, -0.32], [-4.783, 2.761, -0.32], [0.0, 0.0, -0.32], [-1.594, 2.761, -0.32], [-7.971, 4.602, 0.32], [0.0, 1.841, 0.32], [-4.783, 4.602, 0.32], [-6.377, 1.841, 0.32], [-1.594, 4.602, 0.32], [-3.188, 1.841, 0.32], [-7.971, 4.602, 2.277], [0.0, 1.841, 2.277], [-4.783, 4.602, 2.277], [-6.377, 1.841, 2.277], [-1.594, 4.602, 2.277], [-3.188, 1.841, 2.277], [-6.377, 0.0, 2.917], [-7.971, 2.761, 2.917], [-3.188, 0.0, 2.917], [-4.783, 2.761, 2.917], [0.0, 0.0, 2.917], [-1.594, 2.761, 2.917], [-6.381, -0.001, 4.9], [-7.983, 2.759, 4.882], [-3.187, -0.017, 4.907], [-4.778, 2.758, 4.892], [-0.01, 0.005, 4.877], [-1.582, 2.774, 4.888], [-7.997, 4.6, 5.48], [-0.006, 1.83, 5.52], [-4.791, 4.596, 5.495], [-6.389, 1.855, 5.467], [-1.574, 4.605, 5.535], [-3.163, 1.839, 5.456], [-4.719, 2.605, 8.016], [-3.124, 1.827, 7.414], [-8.019, 4.606, 7.434], [-0.008, 1.827, 7.482], [-6.397, 1.876, 7.458], [-1.556, 4.624, 7.548], [-4.811, 4.576, 7.54], [-3.149, 0.026, 8.044], [-6.501, 0.061, 7.989], [-8.023, 2.793, 8.101], [-1.556, 2.773, 8.151], [-9.53, 0.032, 8.246], [-5.018, 4.369, 9.716], [-8.301, 2.801, 10.017], [-6.411, 5.629, 10.006], [-3.59, 0.06, 10.001], [-1.599, 2.798, 10.061], [-9.013, 0.089, 10.131], [-4.171, 2.753, 10.085], [-7.555, 1.328, 10.892], [-2.795, 1.522, 10.918], [-7.59, 4.216, 10.934], [-2.746, 4.151, 10.976], [-0.351, 2.774, 11.471], [-5.104, 0.165, 11.652], [-0.36, 5.511, 11.701], [-5.117, 2.914, 11.791], [-1.52, 1.461, 12.492], [-6.355, 1.464, 12.519], [-8.756, 4.134, 12.545], [-3.922, 4.27, 12.59], [-7.575, 0.066, 13.395], [-7.485, 2.83, 13.411], [-2.699, 2.834, 13.408], [-2.756, 0.103, 13.422], [-0.375, 1.531, 14.148], [-0.32, 4.293, 14.186], [-5.184, 1.528, 14.193], [-5.112, 4.304, 14.193], [-3.939, 0.175, 15.054], [-8.723, 0.171, 15.042], [-6.332, 2.929, 15.058], [-1.533, 2.926, 15.036], [-2.706, 1.54, 15.902], [-7.507, 1.542, 15.922], [-2.773, 4.294, 15.913], [-7.548, 4.307, 15.916], [-5.116, 0.091, 16.687], [-0.324, 0.081, 16.684], [-5.165, 2.847, 16.698], [-0.358, 2.845, 16.672], [-6.347, 1.458, 17.562], [-1.535, 1.461, 17.54], [-3.95, 4.225, 17.552], [-8.702, 4.221, 17.553], [-2.7, 2.869, 18.385], [-7.508, 2.844, 18.449], [-2.786, 0.108, 18.393], [-7.537, 0.078, 18.452], [-5.193, 1.542, 19.201], [-0.381, 1.54, 19.18], [-5.1, 4.278, 19.208], [-0.298, 4.3, 19.182], [-3.961, 0.206, 20.033], [-8.716, 0.14, 20.084], [-6.314, 2.896, 20.107], [-1.52, 2.968, 20.028]]}, "structure_relaxed_in_r2scan": {"lattice_angstrom": [[0.0, 5.523, 0.0], [-9.565, 0.0, 0.0], [1.524, 0.891, 36.158]], "species": ["V", "V", "V", "V", "V", "V", "V", "V", "C", "C", "C", "C", "N", "N", "V", "V", "V", "V", "N", "V", "V", "V", "V", "N", "N", "Ga", "Ga", "Ga", "Ga", "Ga", "Ga", "N", "N", "N", "N", "N", "N", "Ga", "Ga", "Ga", "Ga", "Ga", "Ga", "N", "N", "N", "N", "N", "N", "Ga", "Ga", "Ga", "Ga", "Ga", "Ga", "N", "N", "N", "N", "N", "N", "Ga", "Ga", "Ga", "Ga", "Ga", "Ga", "N", "N", "N", "N", "N", "N", "Ga", "Ga", "Ga", "Ga", "Ga", "Ga", "N", "N", "N", "N", "N", "N", "Ga", "Ga", "Ga", "Ga", "Ga", "Ga", "N", "N", "N", "N", "N", "N", "Ga", "Ga", "Ga", "Ga", "Ga", "Ga", "Ga", "N", "N", "N", "N", "N", "N", "Ga", "Ga", "Ga", "Ga", "Ga", "V", "N", "N", "N", "N", "N", "N", "V", "V", "V", "V", "V", "V", "V", "V", "C", "C", "C", "C", "V", "V", "V", "V", "V", "V", "V", "V", "C", "C", "C", "C", "V", "V", "V", "V", "V", "V", "V", "V", "C", "C", "C", "C", "V", "V", "V", "V", "V", "V", "V", "V", "C", "C", "C", "C"], "cartesian_positions_angstrom": [[-4.266, 0.749, -15.284], [-4.223, 3.509, -15.288], [-9.067, 0.624, -15.145], [-9.032, 3.345, -15.163], [-6.674, 4.694, -14.508], [-1.851, 4.759, -14.447], [-1.914, 1.954, -14.434], [-6.554, 1.964, -14.27], [-5.311, 3.633, -13.651], [-3.225, 0.724, -13.624], [-7.785, 0.535, -13.563], [-0.786, 3.332, -13.561], [-7.84, 3.332, -13.549], [-0.719, 0.579, -13.503], [-9.075, 4.708, -12.772], [-9.02, 1.958, -12.776], [-4.008, 2.492, -12.793], [-4.577, 5.2, -12.697], [-5.543, 1.477, -12.411], [-1.992, 0.428, -12.022], [-6.606, 3.222, -12.002], [-1.721, 3.272, -11.871], [-6.945, 0.495, -11.747], [-3.31, 4.178, -11.877], [-7.953, 2.044, -10.998], [-0.237, 1.991, -10.171], [-5.28, 4.661, -10.131], [-8.147, 4.564, -10.087], [-3.099, 1.632, -10.078], [-1.273, 4.688, -9.941], [-6.016, 1.878, -9.86], [-4.811, 4.601, -8.171], [-0.005, 1.836, -8.166], [-7.987, 4.585, -8.103], [-3.183, 1.852, -8.11], [-1.573, 4.613, -8.02], [-6.372, 1.848, -7.973], [-7.998, 2.753, -7.473], [-3.207, 5.519, -7.507], [-6.391, 5.506, -7.453], [-9.552, 0.024, -7.439], [-1.582, 2.757, -7.472], [-4.757, 2.789, -7.442], [-6.379, -0.009, -5.499], [-7.981, 2.759, -5.508], [-3.199, -0.003, -5.53], [-4.77, 2.77, -5.494], [0.008, 0.01, -5.49], [-1.592, 2.755, -5.509], [-7.972, 4.597, -4.868], [-0.001, 1.846, -4.863], [-4.78, 4.607, -4.866], [-6.377, 1.843, -4.884], [-1.599, 4.604, -4.887], [-3.183, 1.834, -4.876], [-7.971, 4.602, -2.917], [0.0, 1.841, -2.917], [-4.783, 4.602, -2.917], [-6.377, 1.841, -2.917], [-1.594, 4.602, -2.917], [-3.188, 1.841, -2.917], [-6.377, 0.0, -2.277], [-7.971, 2.761, -2.277], [-3.188, 0.0, -2.277], [-4.783, 2.761, -2.277], [0.0, 0.0, -2.277], [-1.594, 2.761, -2.277], [-6.377, 0.0, -0.32], [-7.971, 2.761, -0.32], [-3.188, 0.0, -0.32], [-4.783, 2.761, -0.32], [0.0, 0.0, -0.32], [-1.594, 2.761, -0.32], [-7.971, 4.602, 0.32], [0.0, 1.841, 0.32], [-4.783, 4.602, 0.32], [-6.377, 1.841, 0.32], [-1.594, 4.602, 0.32], [-3.188, 1.841, 0.32], [-7.971, 4.602, 2.277], [0.0, 1.841, 2.277], [-4.783, 4.602, 2.277], [-6.377, 1.841, 2.277], [-1.594, 4.602, 2.277], [-3.188, 1.841, 2.277], [-6.377, 0.0, 2.917], [-7.971, 2.761, 2.917], [-3.188, 0.0, 2.917], [-4.783, 2.761, 2.917], [0.0, 0.0, 2.917], [-1.594, 2.761, 2.917], [-6.378, -0.0, 4.877], [-7.983, 2.758, 4.866], [-3.184, -0.014, 4.887], [-4.778, 2.762, 4.874], [-0.008, 0.004, 4.865], [-1.584, 2.777, 4.873], [-7.99, 4.602, 5.491], [-0.01, 1.832, 5.527], [-4.787, 4.599, 5.515], [-6.387, 1.854, 5.482], [-1.575, 4.608, 5.553], [-3.165, 1.841, 5.478], [-4.728, 2.626, 8.046], [-3.128, 1.836, 7.414], [-8.003, 4.609, 7.424], [-0.015, 1.83, 7.47], [-6.402, 1.876, 7.442], [-1.558, 4.626, 7.538], [-4.803, 4.598, 7.504], [-3.16, 0.028, 8.077], [-6.476, 0.062, 8.014], [-8.024, 2.792, 8.1], [-1.564, 2.776, 8.172], [-9.517, 0.031, 8.247], [-5.074, 4.288, 9.801], [-8.312, 2.785, 10.004], [-6.432, 5.616, 10.004], [-3.58, 0.006, 10.003], [-1.606, 2.8, 10.082], [-9.002, 0.045, 10.116], [-4.15, 2.691, 10.092], [-7.588, 1.339, 10.904], [-2.806, 1.473, 10.948], [-7.662, 4.239, 10.904], [-2.714, 4.115, 10.992], [-0.346, 2.749, 11.521], [-5.091, 0.132, 11.672], [-0.346, 5.523, 11.725], [-5.07, 2.9, 11.84], [-1.507, 1.454, 12.525], [-6.345, 1.466, 12.51], [-8.76, 4.114, 12.561], [-3.901, 4.291, 12.62], [-7.554, 0.059, 13.38], [-7.456, 2.835, 13.407], [-2.693, 2.844, 13.422], [-2.725, 0.108, 13.445], [-0.342, 1.517, 14.171], [-0.304, 4.27, 14.198], [-5.16, 1.494, 14.176], [-5.112, 4.282, 14.207], [-3.927, 0.15, 15.07], [-8.698, 0.14, 15.044], [-6.322, 2.89, 15.061], [-1.523, 2.897, 15.055], [-2.701, 1.518, 15.918], [-7.508, 1.53, 15.932], [-2.749, 4.276, 15.926], [-7.511, 4.302, 15.92], [-5.12, 0.084, 16.688], [-0.316, 0.075, 16.686], [-5.14, 2.832, 16.693], [-0.337, 2.84, 16.685], [-6.337, 1.476, 17.57], [-1.522, 1.465, 17.556], [-3.942, 4.226, 17.558], [-8.683, 4.24, 17.557], [-2.678, 2.875, 18.393], [-7.499, 2.865, 18.466], [-2.782, 0.112, 18.397], [-7.52, 0.098, 18.473], [-5.167, 1.551, 19.211], [-0.366, 1.534, 19.196], [-5.098, 4.269, 19.204], [-0.297, 4.301, 19.183], [-3.952, 0.194, 20.028], [-8.716, 0.134, 20.096], [-6.297, 2.882, 20.122], [-1.51, 2.958, 20.036]]}}], "notes_on_the_results": {"known_limit": "This design's search didn't favour stoichiometric faces.", "notes": ["in cell 1 one or more of the contact's atoms have at least four N neighbours, as in their nitride, which the mixed layer's thickness can miss; the barrier is that of this reacted interface", "in cell 1 the two interfaces together hold much more N than the semiconductor's formula gives, as the search could add and remove atoms; a real contact with less N to draw on could have another barrier", "the chemical potentials given are in the middle of the range that the two crystals allow; the search could add or remove atoms at those, as if from a reservoir, and the interface energy includes what that gained; had the two crystals been their only source, with pure elements left over, the same cells would give about 2.0 J/m², or less if those elements reacted in turn", "at electron barriers under 0.29 eV the Fermi level is inside r²SCAN's own conduction band, whose electrons may hold the barrier up", "in its cell the two crystals have mixed, so the interface isn't abrupt: the barrier there is that of the mixed layer found, and not of the contact's own crystal and face, and the interface energy includes the heat of that reaction, as far as this thin cell and short search let it go"]}, "run_times": ["structure search with the learned potential PET-MAD, 5 runs (115 to 237 atoms): 575 to 1,151 s each on 16 vCPUs (AMD EPYC, Intel Xeon).", "r²SCAN relaxation in our DFT code (170 atoms): 302 s on 16 vCPUs (Intel Xeon).", "r²SCAN single point in our DFT code (170 atoms): 3,676 s on 16 vCPUs (AMD EPYC)."]}